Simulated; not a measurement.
{"formula": "CaBiTaO5", "space_group": "Pbca", "property": "refractive index and optical absorption", "method": {"name": "r²SCAN by independent particles, moved to HSE06's gap, without excitons, local fields, phonons or spin–orbit coupling", "program": "dft", "known_error": "In our tests on 54 crystals with direct gaps over 1.2 eV, it missed the refractive index measured below the gap by 3% on average, while Abbe numbers were about a quarter too high, and absorption near the edge was often only half the measured."}, "notes": ["If p, d or f levels of Bi form a band edge, spin–orbit coupling mixes them, which can brighten a weak or forbidden transition, though not one that parity forbids, and can shrink the spread between polarisations.", "The onsets share the error of HSE06's gap. In our tests on 35 oxides of early transition metals to which it gave over 4 eV, HSE06's gap was always wider than the measured one, mostly an edge of absorption, by 1.0 eV on average.", "The remaining notes are on the crystal's structure and ground state.", "With spin–orbit coupling a gap in r²SCAN is usually too narrow, so it needn't be nearer the real one than the gap without."], "caution": "Some of these results are doubtful; see the notes after them.", "structure": {"cell": {"a": 5.482, "b": 16.082, "c": 10.413}, "sites": [["Ca", "8c", 0.0257, 0.069, 0.1342], ["Bi", "8c", 0.0431, 0.7434, 0.145], ["Ta", "8c", 0.0313, 0.5748, 0.8825], ["O", "8c", 0.0911, 0.1758, 0.6918], ["O", "8c", 0.222, 0.6387, -0.0047], ["O", "8c", 0.2158, 0.031, 0.5084], ["O", "8c", 0.2534, 0.5232, 0.7646], ["O", "8c", 0.2461, 0.6683, 0.2761]], "relaxed_in": "r²SCAN", "starting_structure": "a calculated one from the Alexandria database"}, "values": {"refractive_index_at_long_wavelengths": 2.09, "electronic_permittivity": 4.39, "refractive_index_at_589_nm": 2.15, "refractive_index_at_589_nm_by_polarisation": {"along a": 2.16, "along b": 2.16, "along c": 2.14}, "birefringence_at_long_wavelengths": 0.017, "birefringence_at_589_nm": 0.021, "abbe_number": 27, "onset_of_direct_absorption_at_1_per_μm_eV": 4.54, "onset_above_band_gap_eV": 0.21, "onset_of_direct_absorption_at_10_per_μm_eV": 4.98, "direct_absorption_at_589_nm_per_μm": 0, "efficiency_of_an_ideal_solar_cell_0.5_μm_thick_by_direct_absorption_percent": 0.0}, "ground_state": {"method": "r²SCAN", "program": "dft", "energy_above_hull_meV_per_atom": 30, "magnetic_order": "none"}, "notes_on_the_results": {"notes": ["Every transition is moved up by 0.73 eV, which makes the least direct gap 4.36 eV, as in HSE06. The band gap in HSE06 is 4.33 eV, and without phonons nothing is absorbed between the two.", "The transition across r²SCAN's least direct gap, at Γ, is forbidden or nearly so: its Kane energy 2|p|²/m is under 0.01 eV. The first transition at that point whose mean Kane energy is 1 eV or more lies 0.78 eV higher.", "Some polarisation reaches 1 per μm at 4.47 eV, and at 4.71 eV all of them do, a spread of 0.24 eV. By axis, it is first reached at 4.71 eV along a, 4.52 eV along b and 4.47 eV along c.", "Up to 11 eV, the mean ε₂, smoothed by 0.1 eV, has a peak of 6.1 at 7.5 eV.", "Spin–orbit coupling, which is left out, narrows the least direct gap by 0.32 eV, and may move the onsets by as much.", "The remaining notes are on the crystal's structure and ground state.", "The ground state's band edges weren't searched for again with spin–orbit coupling, so its gap with that may be too wide.", "Without spin–orbit coupling, a wide gap in r²SCAN of an oxide of Bi is typically within about 10% of the measured edge of absorption."]}, "run_times": {"this_property": ["HSE06 single point with band energies (64 atoms, 6 k-points, bands at 7 k-points): 58 s on 32 vCPUs (Intel Xeon).", "r²SCAN single point with independent-particle optics (64 atoms, 24 k-points, 12-point k-mesh for the optics, 546 bands, k·p interpolation between the k-points): 2.5 min on 16 vCPUs (Intel Xeon).", "r²SCAN single point with independent-particle optics (64 atoms, 24 k-points, 1 k-point for the optics, 191 empty bands): 49 s on 16 vCPUs (Intel Xeon).", "Together these used 83 vCPU-minutes."]}}